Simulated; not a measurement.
{"step": "cyclo[C(CHCH2)CHCHCHCHCH]* + O* → cyclo[C(CHCH)CHCHCHCHCH]* + OH*", "face": "Mo(110)", "about": "Part of a network of reactions for the thermal atomic layer deposition of Mo on itself. The slab was cut from the crystal at rev-vdW-DF2's lattice (a = 3.149 Å), and is 6.7 Å thick, with its lowest 50% of atoms held. In rev-vdW-DF2's tests of this slab with Cl, CO and an adatom, a finer k-mesh than the energies' moved an energy of adsorption by up to 0.03 eV (1.5%), a wider cell (where the site was the same) by 0.02 eV (0.8%), and more held layers by 0.02 eV (0.9%), where the percentages are of those energies' mean size. ", "method": "Plane-wave PAW DFT in our DFT code. rev-vdW-DF2 made the structures and vibrations, from starts that learned potentials proposed, and r²SCAN+rVV10, optB88-vdW and RPBE are single points on those structures. optB88-vdW is close kin to rev-vdW-DF2, so their agreement shows little, and RPBE has no dispersion, so it binds large fragments too weakly. A star marks what is adsorbed. Each fragment is alone in its cell on a clean face, where a film that grows is crowded and rough. Energies are electronic, with no zero-point energy unless they say so. The slab is Mo64, with its lowest 32 atoms held, in a cell of 1.12 nm² by 22.5 Å, with a dipole correction. Its k-mesh is 2×2 shifted for structures and 3×3 for energies, which are extrapolated from a Gaussian smearing of 0.2 eV. Each energy had a search for lower electronic states. rev-vdW-DF2's also tested for a magnet, and the other methods have spin only where it found one. Wavenumbers are with the slab held still, so by the reduced mass the stretch of a bond to one of its atoms is too low, by up to about half where that atom is much the lighter. Reactants and products are each at their lowest found, and apart, from runs that aren't among those timed here. Atoms count as bonded within 1.22 times the sum of their covalent radii plus 0.1 Å, and hollows of different stacking aren't told apart.", "search": "The learned potential PET-MAD began 18 scans and 40 guesses with the bonds half made, and refined the lowest, which it also tried at 24 other places. Another learned potential climbed from 32 copies of the lowest tops. DFT tried 3 of the lowest paths, and a lower one may exist. Moves between sites and conformers are taken to be faster than the step. One calculator jumped between all these structures, which is the likely cause of any warning on its trajectory's energy.", "known_errors": ["Against 15 barriers of small molecules on Ru, Rh, Ir and NiAl, derived from measurements (three are those of functionals that match molecular beams, one of them RPBE), the mean absolute error was 0.41 eV (46% of the mean size) in rev-vdW-DF2, 0.50 (55%) in r²SCAN+rVV10, 0.35 (39%) in optB88-vdW and 0.16 (18%) in RPBE. On average rev-vdW-DF2 put the 7 from the gas 0.56 eV (77%) too low, the 5 splittings on the surface 0.29 eV (31%) too low and the 3 recombinations 0.28 eV (22%) too high. In rev-vdW-DF2, 29 differences between them of over 0.2 eV (0.87 on average) were 58% off, and 86% had the right sign. So rev-vdW-DF2 missed our pass mark (0.2 eV and 25%, with differences under 50% off and 85% right in sign). RPBE met it. Trends between faces are barely tested. No measured case had a halogen, a precursor or a large ligand, or was on Mo or a silicide.", "A random 162 steps were searched again on PET-MAD alone, about three times as hard and from another seed. In rev-vdW-DF2 its top was over 0.1 eV lower (about 14% of a typical barrier) in 24, and that much higher in 11. Only 10 of the lower ones were converged saddles that lead to the products, and those were at most 0.5 eV lower.", "As a test of the program alone, VASP made r²SCAN+rVV10 single points on the same structures for 1099 steps of smaller fragments without spin. Its barriers differed from our DFT code's by a mean 0.004 eV (0.6% of their mean size), and by at most 0.03."], "outcome": "The top is a saddle that was converged on DFT's forces, with a negative curvature along its mode. DFT relaxations from its two sides gave the structures before and after it. Those could stop at 0.05 eV/Å, so either may be a shelf and no true minimum.", "top_above_the_reactants_eV": {"rev-vdW-DF2": 1.36, "r²SCAN+rVV10": 1.44, "optB88-vdW": 1.43, "RPBE": 1.44, "range": "0.08 eV, 6% of their mean size (0.08 eV without RPBE)"}, "reaction_energy_eV": {"rev-vdW-DF2": 0.83, "r²SCAN+rVV10": 0.84, "optB88-vdW": 0.89, "RPBE": 0.89, "range": "0.06 eV, 7% of their mean size (0.06 eV without RPBE)", "signs": "agree"}, "rates": {"about": "By transition-state theory, at kT/h over the highest in free energy of the top and the two sides, with no tunnelling, diffusion or count of equivalent paths. Where two fragments meet, a constant is per site, and is to be multiplied by both coverages. The adsorbate's atoms vibrate harmonically on a rigid slab, with imaginary modes and those under 50 cm⁻¹ raised to that, which understates the entropy of what is loosely bound.", "°C": [200, 300, 400], "forward": {"rev-vdW-DF2_zero_point_change_to_the_top_eV": -0.13, "rev-vdW-DF2_prefactor_over_the_top_at_300_°C_per_s": "7.0e+12", "log10_rate_constant_per_s": {"rev-vdW-DF2": [-0.3, 2.0, 3.7], "r²SCAN+rVV10": [-1.1, 1.4, 3.1], "optB88-vdW": [-1.0, 1.4, 3.2], "RPBE": [-1.2, 1.3, 3.1], "range": [0.9, 0.7, 0.6], "range_without_RPBE": [0.8, 0.6, 0.6]}}, "backward": {"rev-vdW-DF2_zero_point_change_to_the_top_eV": -0.1, "rev-vdW-DF2_prefactor_over_the_top_at_300_°C_per_s": "4.4e+12", "log10_rate_constant_per_s": {"rev-vdW-DF2": [8.1, 8.9, 9.4], "r²SCAN+rVV10": [7.3, 8.3, 8.9], "optB88-vdW": [7.9, 8.7, 9.3], "RPBE": [7.8, 8.6, 9.2], "range": [0.8, 0.6, 0.5], "range_without_RPBE": [0.8, 0.6, 0.5]}}}, "in_rev-vdW-DF2": {"apart": {"cyclo[C(CHCH2)CHCHCHCHCH]*": "C to 3 Mo; C to 1 Mo (×5); C to 2 Mo (×2)", "O*": "O to 3 Mo", "cyclo[C(CHCH)CHCHCHCHCH]*": "C to 3 Mo; C to 2 Mo (×3); C to 1 Mo (×4)", "OH*": "O to 3 Mo"}, "along_the_path": {"before": {"eV_against_the_top_on_the_structures_mesh": -1.34, "parting_C1–H3_Å": 1.11, "forming_H3–O17_Å": 2.34, "bonded": "C to 3 Mo; C to 1 Mo (×6); C to 2 Mo; O to 3 Mo"}, "top": {"eV_against_the_top_on_the_structures_mesh": 0.0, "parting_C1–H3_Å": 1.57, "forming_H3–O17_Å": 1.22, "bonded": "C to 3 Mo; H to 1 Mo (×2); C to 1 Mo (×6); C to 2 Mo; O to 3 Mo"}, "after": {"eV_against_the_top_on_the_structures_mesh": -0.33, "parting_C1–H3_Å": 2.85, "forming_H3–O17_Å": 0.97, "bonded": "C to 3 Mo; H to 1 Mo; C to 1 Mo (×6); C to 2 Mo; O to 3 Mo"}}, "at_the_top": {"bonds_to_the_slab_Å": {"C1–Mo(s)": [2.21, 2.33, 2.35], "H2–Mo(s)": [2.02], "H3–Mo(s)": [2.0], "C4–Mo(s)": [2.19], "C6–Mo(s)": [2.51], "C7–Mo(s)": [2.22], "C9–Mo(s)": [2.52, 2.58], "C11–Mo(s)": [2.22], "C13–Mo(s)": [2.55], "C15–Mo(s)": [2.33], "O17–Mo(s)": [2.12, 2.12, 2.24]}, "own_bonds_Å": {"C1–H2": 1.16, "C1–C4": 1.47, "C4–C6": 1.46, "C6–C7": 1.45, "C7–C9": 1.44, "C9–C11": 1.45, "C11–C13": 1.45, "C6–C15": 1.47, "C13–C15": 1.43, "H3–O17": 1.22}, "bader_charge_e": -2.3, "bader_charges_e": {"C1": -0.65, "C4": -0.17, "C6": -0.12, "C7": -0.18, "C9": -0.18, "C11": -0.19, "C13": -0.14, "C15": -0.17, "O17": -1.12}, "work_function_eV": {"clean": 4.84, "with_it": 4.12}, "d_band_centre_of_the_bonded_atoms_when_clean_eV": -0.21, "largest_move_of_a_slab_atom_Å": 0.13, "wavenumbers_cm-1": "1395i 93 162 179 241 249 308 320 342 363 428 442 448 477 494 531 557 584 596 673 678 689 723 764 805 840 861 897 957 968 1059 1099 1100 1133 1150 1205 1219 1268 1317 1334 1364 1369 1415 1464 2341 2990 3046 3051 3056 3068 3070", "structure_Å": "C1 0.00 0.00 1.64; H2 -0.13 -1.11 1.96; H3 -1.55 0.16 1.86; C4 1.18 0.64 2.23; H5 1.10 1.57 2.79; C6 2.47 -0.06 2.21; C7 2.51 -1.51 2.27; H8 1.66 -2.04 2.70; C9 3.78 -2.19 2.21; H10 3.78 -3.25 2.51; C11 5.03 -1.47 2.33; H12 5.89 -1.97 2.79; C13 4.97 -0.02 2.35; H14 5.86 0.51 2.70; C15 3.73 0.68 2.33; H16 3.69 1.70 2.72; O17 -2.66 -0.03 1.42; Mo(s) -0.15 -1.69 0.02; Mo(s) -1.20 0.99 0.07; Mo(s) 1.50 0.87 0.08; Mo(s) 2.55 -1.72 0.06; Mo(s) 5.22 -1.69 0.13; Mo(s) 4.29 0.92 0.08; Mo(s) -2.90 -1.65 0.07; Mo(s) -3.93 0.98 0.05"}}, "run_times": ["a search for a fragment's poses with the learned potential PET-MAD (80 atoms): 208 s on 16 vCPUs (AMD EPYC).", "a search for a step's saddles with the learned potential PET-MAD (81 atoms): 1,149 s on 16 vCPUs (AMD EPYC).", "rev-vdW-DF2 search for a saddle and its ends in our DFT code, with the learned potential PET-MAD choosing the steps (81 atoms): 1,211 s on 16 vCPUs (AMD EPYC).", "rev-vdW-DF2 relaxation of a slab in our DFT code (64 atoms): 29 s on 16 vCPUs (AMD EPYC).", "rev-vdW-DF2 single point on a slab in our DFT code, with a search for lower electronic states, 3 runs (64 to 81 atoms): 19 to 420 s each on 16 vCPUs (AMD EPYC).", "r²SCAN+rVV10 single point on a slab in our DFT code, with a search for lower electronic states, 2 runs (64 to 81 atoms): 123 to 164 s each on 16 vCPUs (AMD EPYC).", "optB88-vdW single point on a slab in our DFT code, with a search for lower electronic states, 2 runs (64 to 81 atoms): 37 to 73 s each on 16 vCPUs (AMD EPYC).", "RPBE single point on a slab in our DFT code, with a search for lower electronic states, 2 runs (64 to 81 atoms): 32 to 58 s each on 16 vCPUs (AMD EPYC, Intel Xeon).", "searches for saddles and their ends with a learned potential, and not DFT (81 atoms): 16 s on one shared H100.", "rev-vdW-DF2 force constants of an adsorbate by finite differences in our DFT code, 3 runs (81 atoms): 565 to 718 s each on 16 vCPUs (AMD EPYC)."]}